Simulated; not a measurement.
{"formula": "NpP2BrO8", "space_group": "P-1", "property": "band gap", "method": {"name": "HSE06, without phonons or spin–orbit coupling", "program": "dft", "known_error": "We have no test on such magnets, and in our tests on four magnetic dioxides of actinides HSE06 missed the measured gap by 0.3 eV on average."}, "notes": ["The least direct gap is taken within one spin.", "HSE06 with spin–orbit coupling isn't set up here for magnets.", "Spin–orbit coupling, which is left out, splits a partly filled f shell, and may change this gap markedly.", "Coordinates of k are in the reciprocal axes of the conventional cell.", "The remaining notes are on the crystal's structure and ground state.", "A partly filled 5f shell has several states in r²SCAN, and a calculation can end in one that is up to 0.1 eV per atom above the lowest, with another gap and another ranking of the magnetic orders. An order of the 5f electrons can distort a crystal far more here than it really does: in our tests it strained a cubic one by 3.5%.", "The ground state's moments on neptunium are the spins alone, without the orbital moments that spin–orbit coupling brings. The real moments on neptunium, and their order, may be quite different, or they may vanish.", "r²SCAN puts the filled 5f levels of neptunium too high and the empty ones too low, so the real gap may be much wider than r²SCAN's, as it was by 1.5 to 2 eV in our tests of three dioxides.", "r²SCAN can choose the wrong magnetic order, or give one to a crystal that really has none."], "caution": "The crystal's structure or ground state is in some doubt; see the notes after the results.", "values": {"band_gap_eV": 1.76, "gap_type": "indirect", "valence_top_at": "zone-boundary point k = (0, 0, 0.5)", "conduction_bottom_at": "zone-boundary point k = (0.5, 0, −0.5)", "least_direct_gap_eV": 1.86, "least_direct_gap_at": "zone-boundary point k = (0.5, 0.5, 0)", "band_gap_with_spin_orbit_eV": null}, "structure": {"cell": {"a": 5.457, "b": 5.48, "c": 7.652, "alpha": 82.47, "beta": 89.19, "gamma": 61.42}, "sites": [["Np", "1a", 0, 0, 0], ["P", "2i", 0.3233, 0.3988, 0.7767], ["Br", "1f", 0.5, 0, 0.5], ["O", "2i", 0.1567, 0.7041, 0.8118], ["O", "2i", 0.2144, 0.2206, 0.8914], ["O", "2i", 0.2984, 0.3904, 0.5809], ["O", "2i", 0.3658, 0.7176, 0.1587]], "relaxed_in": "r²SCAN", "starting_structure": "a calculated one from the Alexandria database"}, "ground_state": {"method": "r²SCAN", "program": "dft", "energy_above_hull_meV_per_atom": 67, "band_gap_eV": 0.58, "band_gap_with_spin_orbit_eV": 0.61, "magnetic_order": "ferromagnetic", "kind_of_order_is_decided_in_this_method": false}, "notes_on_the_results": {"notes": ["Both edges belong to the majority spin.", "The remaining notes are on the crystal's structure and ground state.", "The crystal's relaxation began in space group C2/m with 12 atoms in the primitive cell, and didn't keep that symmetry.", "The magnetic order is undecided, since an order that lay near or below parallel spins in rougher runs has no final run on this structure."]}, "run_times": {"this_property": ["HSE06 single point with band energies, 2 runs (12 atoms, 48 k-points, bands at 4 k-points, spin-polarised): 4.1 to 17 min each on 16 vCPUs.", "PBEsol+U single point, 2 runs (12 atoms, 18 k-points, spin-polarised): 7 to 13 s each on 4 vCPUs (AMD EPYC).", "PBEsol+U search for the lowest filling of the orbitals (12 atoms, 18 k-points, spin-polarised, light settings): 65 s on 4 vCPUs (Intel Xeon).", "Together these used 5.8 vCPU-hours."]}}